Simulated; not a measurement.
{"formula": "VNiRhGa", "space_group": "I-4m2", "property": "magnetocrystalline anisotropy and orbital moments", "method": {"name": "r²SCAN with spin–orbit coupling, in the projected form, by second variation, summed by tetrahedra", "program": "dft", "known_error": "On 20 ferromagnetic metals in our tests, given their measured structures and orders, it had the measured easy direction for 16 and the anisotropy constant within a factor of two for 10, but another order can reverse its sign. r²SCAN has no unique form for spins that can tilt. On 60 random magnets with small cells, in the DFT code but with smearing, older PAW data and coarser k-meshes, the spin–orbit part in its multicollinear form, which we trust less, differed from the projected form's by a median of 21%, and had the other sign for 6. In the projected form, second variation came within 10% of self-consistent runs for 56 of the 58 of those that had both."}, "notes": ["The anisotropy field is 2K/M, the magnetic hardness is √(K/μ₀M²), and the bound on the energy product is for a coercivity as large as that field.", "The anisotropy is for 0 K, and includes the dipolar energy. We haven't tested the orbital moments against measurements.", "The remaining notes are on the crystal's structure and ground state.", "r²SCAN can give a metal moments that are too large, or that the real one lacks, and can choose the wrong order."], "structure": {"cell": {"a": 3.81, "c": 7.029}, "sites": [["V", "2a", 0, 0, 0], ["Ni", "2c", 0, 0.5, 0.25], ["Rh", "2d", 0, 0.5, 0.75], ["Ga", "2b", 0, 0, 0.5]], "relaxed_in": "r²SCAN", "starting_structure": "a calculated one from the Alexandria database"}, "values": {"anisotropy_constant_MJ_per_m3": 0.37, "anisotropy_energy_meV_per_magnetic_atom": 0.12, "easy_axis": "c", "direction_is_clear_of_the_k_point_error": true, "anisotropy_field_T": 4.1, "magnetic_hardness_parameter": 2.98, "bound_on_the_energy_product_kJ_per_m3": 10, "spin_magnetisation_T": 0.23, "orbital_moments_μB": {"spins along c": {"V": 0.007, "Ni": 0.022, "Rh": -0.003}, "spins along a": {"V": 0.004, "Ni": 0.014, "Rh": -0.005}}}, "ground_state": {"method": "r²SCAN", "program": "dft", "energy_above_hull_meV_per_atom": 4, "magnetic_order": "ferromagnetic"}, "notes_on_the_results": {"notes": ["Spin–orbit coupling is added to the collinear state by second variation. In r²SCAN the spin moments within atomic spheres are V 0.67, Ni 0.31, Rh 0.03 μB. The magnetic atoms are taken to be those of V.", "The easy axis is c. Spins at right angles to it, along a, cost 0.117 meV per magnetic atom more, so K = 0.369 MJ/m³, to within about 0.022 from the k-points and how they are summed.", "In meV per magnetic atom, the energy along a less that along c is made of +0.115 from spin–orbit coupling in second variation with smearing, +0.001 from removing the smearing and +0.001 from the dipolar fields between the atoms (without a sample's shape). Half the change in each element's spin–orbit energy is V −0.017, Ni +0.069, Rh +0.057, Ga +0.007. That splits what two elements cause together equally between them, and would add up to the first part if second order were exact.", "Orbital moments are means over a site's atoms, projected on orthogonalised (Löwdin) atomic orbitals, in second variation, and positive where parallel to the atom's spin.", "The dipolar part is summed over the spin density of the run without spin–orbit coupling. It leaves out each atom's field on itself, taking an atom to be all the points that lie nearest to it.", "In its projected form, r²SCAN sees the spin density only along the direction that is being tested, so a tilt of the spins away from that direction has no exchange field.", "The finest k-mesh has 6,912 points. The directions' energies are summed on it by tetrahedra, which have no smearing but converge more slowly with the k-mesh. The density, the spin and orbital moments and the elements' shares have a Gaussian smearing of 0.1 eV. The PAW data and the cutoff, of 528 eV, are the defaults of the DFT code."]}, "run_times": {"this_property": ["r²SCAN single point (4 atoms, 864 k-points, spin-polarised): 12 s on 4 vCPUs (Intel Xeon).", "NumPy and SciPy, dipolar sum over the spin density: 1 s on 4 vCPUs (Intel Xeon).", "r²SCAN single point with force-theorem magnetic anisotropy, continued from the converged state (4 atoms, 864 k-points, 6,912-point k-mesh for the non-self-consistent bands, spin-polarised): 81 s on 4 vCPUs (Intel Xeon).", "Together these used 6.3 vCPU-minutes."]}}